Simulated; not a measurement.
{"material": "amorphous Hf₇₁Y₂₉ oxide", "family": "amorphous high-κ oxides", "design": {"base": "Hf", "second": "Y", "second_percent": 29, "third": null, "third_percent": 0, "fourth": null, "fourth_percent": 0, "nitrogen": 0}, "nominal_atomic_percent": {"Hf": 24.87, "O": 64.97, "Y": 10.16}, "method": "One cell of this glass, which learned potentials quenched from the melt and DFT then relaxed. One cell's values scatter about the glass's. Springs kept the hot anions from pairing. So fast a quench leaves more disorder than a real glass has, and the composition may really crystallise or unmix. VASP then calculated the cells in r²SCAN+rVV10 at one k-point, without spin. A cell counts as relaxed if no force is over 0.15 eV/Å. A learned potential proposes how the ions follow a strain or a field, and directions in which it slides are pinned. That can leave one cell's modulus a fifth too high. The moduli are Voigt's averages, an upper bound. Neighbours are counted within 1.32 times the cation's usual distance to its three nearest anions, and their means are over the cations. The mean bond length averages each kind of bond's median. The formation energy is from the elements' crystals and molecules, whose runs had their own cutoff and k-meshes, with no correction. The electrons' responses are plain r²SCAN's. The spectrum is of independent electrons on a finer mesh, with the empty bands raised by HSE06's shift. Tauc's line is fitted where α is 30,000 to 200,000 per cm, and no gap is given where it ends well below the cells' lowest transitions. The index is at 633 nm, from ε∞ in a finite field, with that spectrum's dispersion.", "check_against_measurements": {"summary": "Against measurements on dense films and bulk glasses of oxides and oxynitrides, this method's mean error, and its root-mean-square error in a change, were: density 1% low and 5% (45 cases); Young's modulus 18% low and 21% (29 cases); index 1% high and 3% (34 cases); dielectric constant κ 3% low and 37% (76 cases); Tauc gap 13% low and 23% (31 cases, and 1 with no value). Over amorphous materials of all sorts, they were 1% high and 2% for 50 bond lengths, and 1% high and 13% for 53 coordination numbers. No formation energy or thermal conductivity was compared.", "properties": {"density": {"bar": "met", "least_change_taken_as_resolved": "12%"}, "Young's modulus": {"bar": "missed, with an error in a change of 21% (23% among films), against a bar of 11% and 64% for predicting no change", "least_change_taken_as_resolved": "26%"}, "refractive index": {"bar": "missed, with an error in a change of 4.1% among films, against a bar of 3.5% and 19% for predicting no change", "least_change_taken_as_resolved": "7%"}, "dielectric constant κ": {"bar": "missed, with an error in a change of 37% (45% among films), against a bar of 15% and 90% for predicting no change", "least_change_taken_as_resolved": "57%"}, "Tauc gap": {"bar": "missed, with an error in a change of 23%, against a bar of 9% and 39% for predicting no change", "least_change_taken_as_resolved": "26%"}, "mean bond length": {"bar": "missed, with an error in a change of 2.7% among films, against a bar of 2% and 22% for predicting no change", "least_change_taken_as_resolved": "4%"}, "mean coordination number": {"bar": "missed, with an error in a change of 13% (15% among films), against a bar of 10% and 69% for predicting no change", "least_change_taken_as_resolved": "17%"}}}, "atoms_in_the_cell": {"Hf": 25, "O": 65, "Y": 10}, "density_g_per_cm3": 8.32, "youngs_modulus_gpa": 134.145, "mean_coordination": 6.457, "mean_bond_length_angstrom": 2.181, "formation_energy_ev_per_atom": -3.793, "static_dielectric_constant": 19.53, "refractive_index": 2.063, "tauc_gap_ev": 5.47, "bulk_modulus_gpa": 131.674, "shear_modulus_gpa": 50.423, "electronic_dielectric_constant": 4.135, "hse06_gap_between_levels_at_gamma_ev": 4.863, "failures": [], "structure_from_the_learned_potential": {"cubic_cell_side_angstrom": 10.872, "positions_angstrom": {"Hf": [[4.54, 6.206, 8.671], [7.47, 6.592, 6.83], [2.852, 9.138, 2.882], [8.198, 3.048, 5.425], [5.92, 8.218, 0.956], [2.77, 7.65, 5.992], [10.256, 1.055, 7.002], [6.426, 0.596, 6.105], [4.835, 2.664, 7.887], [1.629, 10.441, 8.283], [8.153, 6.674, 10.098], [9.17, 3.155, 2.194], [2.267, 4.649, 3.673], [9.416, 3.904, 8.421], [10.612, 7.973, 4.347], [8.662, 0.124, 3.626], [5.803, 2.718, 3.119], [10.329, 1.626, 10.404], [4.889, 4.824, 5.364], [0.242, 6.305, 1.525], [1.171, 1.436, 2.245], [2.615, 8.167, 0.04], [6.036, 8.41, 4.763], [4.024, 0.754, 0.193], [10.432, 5.26, 5.603]], "O": [[10.174, 1.521, 3.18], [8.57, 0.955, 5.81], [2.706, 6.482, 7.788], [4.476, 4.937, 10.201], [2.958, 10.105, 0.983], [5.329, 4.762, 7.391], [6.932, 10.219, 4.518], [1.369, 1.154, 6.468], [5.528, 10.157, 0.335], [3.353, 0.005, 9.295], [2.256, 0.092, 3.378], [10.51, 9.98, 7.476], [6.785, 6.357, 0.694], [9.113, 1.936, 8.53], [0.035, 5.088, 7.648], [8.29, 10.441, 1.77], [10.155, 3.043, 6.41], [4.371, 7.97, 9.808], [0.594, 7.188, 6.199], [2.013, 2.662, 3.64], [0.08, 2.848, 1.16], [4.192, 9.025, 4.42], [0.678, 1.243, 8.806], [7.625, 8.635, 10.434], [1.289, 8.925, 9.544], [5.628, 2.001, 9.654], [0.164, 3.575, 9.597], [8.048, 4.655, 9.665], [1.277, 8.19, 1.65], [6.37, 6.386, 5.048], [5.235, 1.337, 4.472], [1.726, 8.395, 4.339], [7.758, 2.027, 3.558], [2.749, 9.452, 6.979], [0.492, 6.016, 3.658], [9.066, 6.793, 5.078], [9.046, 7.17, 8.189], [6.607, 7.992, 2.841], [4.785, 7.757, 6.75], [6.725, 10.557, 7.981], [7.376, 8.523, 6.407], [9.489, 5.108, 1.586], [9.666, 7.647, 2.482], [0.293, 0.24, 0.801], [8.433, 4.763, 6.7], [10.031, 9.822, 4.369], [6.543, 3.938, 4.697], [3.677, 3.231, 6.118], [1.824, 4.989, 1.761], [1.348, 4.44, 5.453], [4.301, 4.068, 3.466], [6.684, 2.444, 6.796], [1.699, 6.374, 10.491], [5.475, 1.918, 1.312], [7.122, 4.047, 2.092], [4.036, 7.867, 1.621], [6.558, 6.769, 8.643], [10.055, 7.164, 10.665], [9.232, 10.673, 9.978], [3.411, 6.092, 4.789], [9.257, 4.222, 4.109], [2.642, 2.069, 0.815], [4.563, 0.781, 6.97], [8.469, 2.269, 0.434], [3.097, 3.127, 8.793]], "Y": [[7.276, 0.482, 10.743], [7.948, 6.072, 3.004], [8.528, 9.359, 8.242], [9.915, 9.296, 0.785], [2.215, 4.029, 10.674], [6.332, 3.876, 0.056], [3.115, 1.223, 5.073], [4.763, 9.549, 8.178], [0.522, 6.997, 8.551], [1.593, 3.343, 7.289]]}}, "structure_relaxed_by_dft": {"cubic_cell_side_angstrom": 10.845, "positions_angstrom": {"Hf": [[4.488, 6.132, 8.635], [7.462, 6.662, 6.765], [2.846, 9.124, 2.898], [8.168, 3.039, 5.402], [5.858, 8.189, 0.857], [2.661, 7.503, 6.069], [10.29, 1.062, 6.969], [6.489, 0.5, 6.122], [4.827, 2.583, 7.843], [1.695, 10.418, 8.234], [8.093, 6.658, 10.032], [9.153, 3.174, 2.156], [2.265, 4.638, 3.685], [9.35, 3.869, 8.381], [10.611, 7.972, 4.322], [8.693, 0.169, 3.562], [5.801, 2.721, 3.132], [10.326, 1.621, 10.379], [4.882, 4.828, 5.393], [0.251, 6.299, 1.51], [1.196, 1.462, 2.248], [2.603, 8.186, 0.055], [6.055, 8.448, 4.576], [4.038, 0.77, 0.17], [10.369, 5.271, 5.583]], "O": [[10.173, 1.602, 3.173], [8.59, 0.925, 5.782], [2.57, 6.241, 7.845], [4.422, 4.911, 10.239], [2.947, 10.093, 0.976], [5.292, 4.649, 7.427], [7.002, 10.209, 4.425], [1.434, 1.156, 6.478], [5.523, 10.157, 0.396], [3.423, 10.783, 9.244], [2.238, 0.095, 3.382], [10.52, 9.961, 7.414], [6.763, 6.324, 0.662], [9.104, 1.889, 8.496], [10.787, 5.104, 7.621], [8.307, 10.448, 1.727], [10.105, 3.054, 6.383], [4.384, 7.91, 9.827], [0.554, 7.176, 6.211], [2.032, 2.657, 3.661], [0.103, 2.866, 1.126], [4.253, 9.126, 4.384], [0.693, 1.214, 8.784], [7.538, 8.621, 10.347], [1.297, 8.909, 9.504], [5.597, 1.984, 9.646], [0.164, 3.562, 9.525], [8.021, 4.637, 9.64], [1.254, 8.2, 1.672], [6.313, 6.436, 5.037], [5.308, 1.329, 4.489], [1.766, 8.334, 4.366], [7.768, 2.057, 3.542], [2.771, 9.339, 6.956], [0.47, 6.024, 3.663], [8.995, 6.9, 5.129], [8.989, 7.231, 8.123], [6.631, 7.984, 2.725], [4.608, 7.478, 6.905], [6.761, 10.627, 8.145], [7.03, 8.674, 6.469], [9.471, 5.108, 1.55], [9.638, 7.617, 2.48], [0.304, 0.253, 0.828], [8.347, 4.784, 6.68], [10.118, 9.847, 4.227], [6.524, 3.958, 4.706], [3.671, 3.19, 6.114], [1.809, 4.967, 1.783], [1.321, 4.461, 5.459], [4.293, 4.062, 3.507], [6.694, 2.378, 6.771], [1.653, 6.384, 10.537], [5.422, 1.95, 1.324], [7.11, 4.046, 2.09], [4.005, 7.857, 1.639], [6.531, 6.701, 8.586], [9.999, 7.165, 10.612], [9.265, 10.618, 9.958], [3.395, 6.079, 4.787], [9.198, 4.278, 4.09], [2.638, 2.064, 0.81], [4.602, 0.672, 6.924], [8.462, 2.253, 0.415], [3.109, 3.041, 8.794]], "Y": [[7.264, 0.47, 10.61], [7.924, 6.06, 2.946], [8.547, 9.402, 8.247], [9.925, 9.282, 0.81], [2.23, 4.029, 10.665], [6.293, 3.869, 0.062], [3.165, 1.183, 5.064], [4.839, 9.413, 8.105], [0.463, 6.966, 8.594], [1.605, 3.401, 7.31]]}}, "run_times": ["melt and quench on the learned potential PET-MAD-S 1.6 (with VASP's single points, to correct its pressure), 5 runs (97 to 100 atoms): 4,051 to 10,720 s each on 4 vCPUs (AMD EPYC, Intel Xeon).", "r²SCAN+rVV10 relaxation in VASP, 6 runs (97 to 100 atoms): 378 to 1,095 s each on 16 vCPUs (AMD EPYC, Intel Xeon).", "r²SCAN response to a field in VASP, 4 runs (97 to 100 atoms): 958 to 2,003 s each on 16 vCPUs (AMD EPYC, Intel Xeon).", "r²SCAN+rVV10 force constants in VASP, 4 runs (97 to 100 atoms): 300 to 747 s each on 16 vCPUs (AMD EPYC).", "r²SCAN+rVV10 elastic constants in VASP, 6 runs (97 to 100 atoms): 852 to 1,423 s each on 16 vCPUs (AMD EPYC, Intel Xeon).", "HSE06 levels in VASP, 4 runs (97 to 100 atoms): 269 to 368 s each on 16 vCPUs (AMD EPYC).", "r²SCAN optical spectrum in VASP, 4 runs (97 to 100 atoms): 482 to 934 s each on 16 vCPUs (AMD EPYC, Intel Xeon).", "melt and quench on the learned potential PET-MAD-S 1.6 (97 atoms): 6,568 s on 4 vCPUs (AMD EPYC)."]}